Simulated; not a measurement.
{"material": "amorphous Si₅₂Y₂₈B₂₀ oxynitride with 48% N", "nominal_atomic_percent": {"B": 8.27, "N": 28.16, "O": 30.51, "Si": 21.49, "Y": 11.57}, "how_its_cells_were_made": "The learned potential PET-MAD-S 1.6 cooled 6 melts of about 98 atoms (starting temperature 4000 to 4400 K) at 110 to 120 K/ps, with its pressure corrected to DFT's, to 45% of their starting temperature, and then to 300 K in a few ps. VASP, in r²SCAN+rVV10 without spin, then relaxed each glass's atoms and volume at 0 K. Springs kept the hot anions from pairing. So fast a quench leaves more disorder than a real glass has, and the composition may really crystallise or unmix.", "caution": "Some of these results are doubtful; see the notes after them.", "cell": "Number 1 of 6. One cell's values scatter about the glass's.", "atoms_in_the_cell": {"B": 8, "N": 28, "O": 30, "Si": 21, "Y": 12}, "structure": {"method": "A learned potential's quench, last relaxed in r²SCAN+rVV10 by our DFT code.", "cubic_cell_side_angstrom": 10.687, "positions_angstrom": {"B": [[5.52, 3.54, 8.82], [6.87, 4.99, 5.27], [0.94, 2.77, 9.82], [9.63, 3.69, 0.95], [9.11, 9.89, 4.77], [6.57, 3.02, 3.54], [1.92, 0.17, 1.05], [10.16, 8.82, 3.63]], "N": [[4.16, 1.21, 3.01], [1.99, 1.45, 1.39], [1.8, 2.82, 3.85], [4.22, 3.37, 8.25], [4.2, 8.43, 10.2], [0.33, 6.38, 9.04], [4.53, 6.12, 2.87], [8.5, 2.88, 0.27], [10.14, 3.32, 2.2], [4.83, 10.26, 5.18], [7.79, 10.42, 0.19], [8.07, 4.78, 6.04], [2.0, 9.55, 0.87], [1.91, 3.59, 9.47], [8.87, 9.49, 3.32], [8.09, 8.9, 8.56], [8.36, 10.09, 6.02], [0.02, 1.83, 9.91], [6.74, 4.41, 3.9], [9.28, 3.81, 8.36], [6.25, 4.61, 8.18], [10.55, 9.55, 4.81], [8.36, 6.06, 8.87], [8.83, 0.89, 8.48], [1.83, 8.46, 8.67], [6.68, 5.12, 1.17], [5.83, 3.11, 10.17], [4.58, 9.06, 2.18]], "O": [[3.88, 2.2, 5.45], [3.08, 4.81, 5.18], [1.87, 3.17, 6.73], [1.82, 0.22, 3.9], [10.62, 7.56, 3.32], [0.06, 4.76, 4.45], [0.37, 1.07, 6.22], [9.03, 7.67, 0.28], [8.28, 2.04, 6.14], [6.54, 10.62, 2.54], [6.36, 0.58, 7.63], [4.81, 0.52, 0.45], [10.39, 8.71, 7.4], [10.33, 9.78, 9.95], [6.61, 7.68, 10.32], [1.04, 6.71, 6.41], [4.28, 9.12, 7.67], [6.25, 2.03, 4.42], [1.8, 5.16, 2.59], [8.56, 7.47, 6.01], [10.06, 4.79, 0.21], [2.61, 7.15, 1.32], [2.2, 10.05, 6.31], [3.52, 7.95, 5.41], [6.75, 2.65, 2.17], [3.9, 6.59, 8.39], [5.99, 6.03, 5.54], [3.7, 4.73, 0.69], [7.08, 6.95, 3.15], [2.69, 1.21, 8.59]], "Si": [[7.82, 0.77, 7.0], [8.8, 8.72, 6.97], [2.45, 1.44, 3.02], [9.84, 5.26, 9.33], [4.86, 1.16, 4.61], [0.75, 7.45, 7.81], [2.68, 2.78, 8.16], [2.67, 3.26, 5.26], [3.45, 8.6, 0.99], [3.23, 5.7, 1.88], [5.0, 0.04, 2.01], [8.81, 10.2, 9.57], [7.85, 4.84, 7.76], [6.92, 3.53, 0.69], [6.16, 5.58, 2.69], [9.19, 2.34, 9.38], [0.71, 3.97, 3.12], [3.73, 9.46, 6.14], [1.04, 10.63, 5.29], [3.45, 8.12, 8.76], [8.07, 7.52, 9.63]], "Y": [[8.36, 1.02, 1.9], [0.55, 7.88, 0.08], [0.9, 10.65, 8.34], [5.79, 10.09, 9.38], [4.46, 5.26, 6.87], [10.01, 3.15, 6.16], [3.72, 2.54, 0.03], [5.32, 8.1, 4.14], [8.97, 6.25, 4.39], [1.87, 6.63, 4.54], [5.3, 5.89, 10.14], [7.39, 8.65, 1.6]]}}, "density": {"method": "The volume that VASP's r²SCAN+rVV10 gave after the learned potential's quench.", "known_error": "It was 4% from the measured density (root mean square) in 45 oxide glasses and dense films.", "g_per_cm3": 3.56}, "thermal_conductivity": {"method": "Calculated by the harmonic theory of Allen and Feldman, in r²SCAN+rVV10 without spin, by our plane-wave PAW DFT code. That relaxed the cell's atoms again at its volume, to 0.003 eV/Å, and found its force constants by perturbation theory, at 500 eV and Γ. They were interpolated to 4×4×4 wavevectors, with the long-ranged forces of the Born charges. A mode's diffusivity sums its couplings to the others by the heat flux, and we gave that sum's delta function a Gaussian's standard deviation of 1.5 meV, which is four spacings of the lower half of the modes. The modes have Bose–Einstein statistics, and the structure is frozen at every temperature. Anharmonicity, the long free paths of sound waves, any electrons' heat and a film's interfaces are left out.", "known_error": "It usually reads low, and it failed its check on films. For about 55 bulk oxide glasses at room temperature, it gave a median 0.8 of the measured value, and 0.65 to 1.1 for eight in ten. About a quarter of those were measured as diffusivities, which we multiplied by our own heat capacities. For 19 oxide and nitride films the median was 0.8 too, but that range was 0.5 to 1.6, and it predicted the changes between one laboratory's films no better than assuming none. In–Zn and In–Ga–Zn oxides read 0.45 to 0.75, and no oxide of Hf or Zr could be checked. Other temperatures are nearly unchecked, and the cold values can be much lower still, as Si₃N₄'s was at 100 K.", "at_300_k_w_per_m_k": 0.801, "along_x_y_and_z_at_300_k_w_per_m_k": [0.727, 0.834, 0.843], "by_temperature_w_per_m_k": {"100 K": 0.385, "150 K": 0.543, "200 K": 0.656, "250 K": 0.739, "300 K": 0.801, "400 K": 0.885, "500 K": 0.937, "600 K": 0.971}}, "dielectric_response": {"method": "Perturbation theory in r²SCAN+rVV10 by our DFT code, on a shifted 2×2×2 mesh, with the ions' part from the harmonic modes at Γ. One soft mode can dominate that part in a cell.", "known_error": "These weren't themselves checked against measurements. In 356 oxide cells both constants were a median 2% above those of a method in VASP, whose static constant erred by about 25% against measured oxides. That one was 1.6 to 1.8 times too high for five of nine films with much La or Zr, and only 0.4 to 0.6 of the four highest measured constants, those of Nb₂O₅, SrTa₂O₆, LaLuO₃ and a bismuth borate.", "electronic_dielectric_constant": 3.64, "static_dielectric_constant": 10.7, "mean_born_charges_e": {"B": 1.89, "N": -2.33, "O": -2.08, "Si": 3.26, "Y": 3.68}}, "notes_on_the_results": {"caution": ["In this cell, as last relaxed in r²SCAN+rVV10 by our DFT code, boron has only two neighbours within 2 Å at 2 of 8 sites. The learned potential's fast quench often leaves such atoms, which a real glass needn't have. In r²SCAN+rVV10, cells with them typically have a harmonic mode at 1,800 to 2,100 cm⁻¹, which cells without them lack."]}, "run_times": ["r²SCAN+rVV10 relaxation, perturbation theory with a field and Allen–Feldman sums in our DFT code (99 atoms): 399 s on 16 vCPUs (AMD EPYC)."]}